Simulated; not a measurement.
{"formula": "Ba4PdTi2O10", "space_group": "Cmce", "property": "electric field gradients and quadrupole couplings", "method": {"name": "r²SCAN", "program": "dft", "known_error": "In our tests on 74 crystals, 83 quadrupole couplings of various elements lay typically 10% from the measured ones, and within 25% four times in five, though small ones can be far off."}, "notes": ["The gradients are for atoms at rest. Vzz is the tensor's principal value of largest size. A coupling is the size of eQVzz/h, for the isotope's tabulated quadrupole moment Q (Stone, IAEA, INDC(NDS)-0833, 2021). A site's number counts its element's sites in the structure's order.", "The remaining notes are on the crystal's structure and ground state.", "In our tests on compounds of Rh, Ir, Pd, Pt or Au with oxygen or a halogen, the gap in r²SCAN was typically 30 to 50% narrower than HSE06's, which may itself be too wide."], "caution": "Some of these results are doubtful; see the notes after them.", "values": {"sites": {"Ba1": {"Vzz_1e21_V_per_m2": 6.49, "asymmetry": 0.59, "isotope": "137Ba", "quadrupole_coupling_size_MHz": 37.0, "highest_NQR_line_MHz": 19.6}, "Ba2": {"Vzz_1e21_V_per_m2": 8.98, "asymmetry": 0.97, "isotope": "137Ba", "quadrupole_coupling_size_MHz": 51.2, "highest_NQR_line_MHz": 29.4}, "Pd": {"Vzz_1e21_V_per_m2": null}, "Ti": {"Vzz_1e21_V_per_m2": 0.65, "asymmetry": 0.77, "Vzz_axis": "at 80° to its shortest bond (to O)", "isotope": "49Ti", "quadrupole_coupling_size_MHz": 3.88, "highest_NQR_line_MHz": 0.779}, "O1": {"Vzz_1e21_V_per_m2": -2.14, "asymmetry": 0.25, "isotope": "17O", "quadrupole_coupling_size_MHz": 1.32, "highest_NQR_line_MHz": 0.392}, "O2": {"Vzz_1e21_V_per_m2": 12.3, "asymmetry": 0.17, "isotope": "17O", "quadrupole_coupling_size_MHz": 7.59, "highest_NQR_line_MHz": 2.26}, "O3": {"Vzz_1e21_V_per_m2": -2.04, "asymmetry": 0.05, "isotope": "17O", "quadrupole_coupling_size_MHz": 1.26, "highest_NQR_line_MHz": 0.379}, "O4": {"Vzz_1e21_V_per_m2": 11.1, "asymmetry": 0.31, "isotope": "17O", "quadrupole_coupling_size_MHz": 6.88, "highest_NQR_line_MHz": 2.03}}}, "structure": {"cell": {"a": 5.783, "b": 13.387, "c": 13.096}, "sites": [["Ba", "8f", 0, 0.0313, 0.3599], ["Ba", "8f", 0, 0.2348, 0.1036], ["Pd", "4a", 0, 0, 0], ["Ti", "8f", 0, 0.1356, 0.845], ["O", "8e", 0.25, 0.3768, 0.25], ["O", "8f", 0, 0.0353, 0.1502], ["O", "8f", 0, 0.2312, 0.3539], ["O", "16g", 0.2253, 0.1079, 0.962]], "relaxed_in": "r²SCAN", "starting_structure": "a guess, made by putting other elements into another crystal's structure, and relaxing or resizing it with learned potentials"}, "ground_state": {"method": "r²SCAN", "program": "dft", "energy_above_hull_meV_per_atom": 0, "magnetic_order": "none"}, "notes_on_the_results": {"notes": ["In 10²¹ V/m², Vzz comes out as −1.94 (asymmetry 0.71) at Pd. That isn't given as a value, since it's what is left of large parts that cancel, on which our codes have disagreed.", "Where the asymmetry is near 1, Vzz's sign and axis say little."]}, "run_times": {"this_property": ["r²SCAN single point with electric field gradients (34 atoms, 80 k-points): 15 s on 16 vCPUs (AMD EPYC)."]}}